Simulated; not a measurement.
{"formula": "Ni2CuZn3", "space_group": "P4/mmm", "property": "surface energy and work function", "of": {"face": "(1 0 0)", "termination": "half a plane of Zn, with Ni2Cu at 1.34 Å beneath it as cut"}, "method": {"name": "r²SCAN on a slab", "program": "dft", "known_error": "In our r²SCAN tests, work functions were 0.2 eV too low on average and up to 0.7 (37 faces of 16 crystals), and five elements' mean surface energies within 21% of measurement; compounds' are untested."}, "notes": ["The slab has no spin, so any moment that Ni would take up at the face is left out.", "The surface stress is rough: in our test on one face of a metal, it went from 0.8 to 1.9 N/m with the mesh and the thickness.", "The cut leaves half of one plane on each side, and a face that ends in a whole plane can have very different values.", "The slab is bare and stoichiometric. A learned potential (PET-OMat) chose its cut and starting positions, from which r²SCAN relaxed it. A reconstruction may have been missed, and no other thickness was tried."], "structure": {"cell": {"a": 2.689, "c": 9.846}, "sites": [["Ni", "2g", 0, 0, 0.3377], ["Cu", "1a", 0, 0, 0], ["Zn", "1d", 0.5, 0.5, 0.5], ["Zn", "2h", 0.5, 0.5, 0.1757]], "relaxed_in": "r²SCAN", "starting_structure": "a calculated one from the Alexandria database", "slab": {"atoms": 60, "thickness_A": 13.4, "surface_cell": {"a": 2.69, "b": 19.69, "gamma": 90.0}}}, "values": {"surface_energy_J_per_m2": 1.89, "work_function_eV": 4.28, "tensile_surface_stress_averaged_over_directions_N_per_m": 1.7, "outer_atoms_move_out_from_slab_middle_A": {"Zn": -0.07}}, "ground_state": {"method": "r²SCAN", "program": "dft", "energy_above_hull_meV_per_atom": 3, "magnetic_order": "none"}, "notes_on_the_results": {"notes": ["The cut breaks 30.2 Ni–Zn (2.48 Å), 15.1 Cu–Zn (2.57 Å), 11.3 Zn–Zn (2.69 Å), 7.6 Ni–Ni (2.69 Å) and 3.8 Cu–Cu (2.69 Å) bonds per nm², for the two new faces together.", "Another cut of this face gives 1.92 J/m², as the mean of its two sides.", "Another cut of this face gives 1.82 J/m²."]}, "run_times": {"this_property": ["The learned potential PET-OMat, first guess at the structure, which DFT may not use (6 atoms): 7 s on 4 vCPUs (AMD EPYC).", "The learned potential PET-OMat, screening and relaxations of candidate slabs, 3 runs (at most 112 atoms): from 35 s (1 face) to 3.0 min (14 faces) on 16 vCPUs, summing to 5.3 min.", "r²SCAN relaxation in a fixed cell, 5 runs (cell with vacuum): from 29 s (12 atoms, 196 k-points, 4 steps) to 2.5 min (60 atoms, 28 k-points, 5 steps) on 16 vCPUs (Intel Xeon), summing to 7.2 min.", "r²SCAN single point, 4 runs: from 28 s (6 atoms, 3,087 k-points) to 1.8 min (6 atoms, 3,150 k-points) on 4 vCPUs (Intel Xeon), summing to 5.0 min.", "r²SCAN single point, 5 runs: from 30 s (12 atoms, 1,575 k-points) to 1.8 min (60 atoms, 63 k-points, cell with vacuum) on 16 vCPUs (Intel Xeon), summing to 6.2 min.", "Together these used 5.3 vCPU-hours.", "These runs were for 5 cuts of its faces together."]}}